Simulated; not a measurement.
{"formula": "MnV2O4", "space_group": "Fd-3m", "property": "relaxed structure and ground state", "method": {"name": "LAK", "program": "VASP 6.6.1", "in_general": "The crystal is relaxed with density functional theory in VASP, a plane-wave PAW code, using LAK, a meta-GGA functional, with spin. DFT starts from a learned potential's guess (PET-MAD or PET-OMat) where that lies near the starting structure, and from the starting structure too where the guess goes far. A few collinear magnetic orders are tried wherever a moment survives, and the relaxation keeps the starting symmetry unless such an order lowers it. All this is at 0 K, for perfectly ordered crystals, without zero-point energy, spin–orbit coupling, a Hubbard U or long-range dispersion forces. VASP gives the energies, forces and stresses, and our own optimiser moves the atoms and the cell, with the stress corrected for the finite cutoff."}, "caution": "Some of these results are doubtful; see the notes after them.", "structure": {"origin_choice": 2, "cell": {"a": 8.577}, "sites": [["Mn", "8a", 0.125, 0.125, 0.125], ["V", "16d", 0.5, 0.5, 0.5], ["O", "32e", 0.2624, 0.2624, 0.2624]], "relaxed_in": "LAK", "starting_structure": "a measured one from the Crystallography Open Database", "before_relaxation": {"space_group": "Fd-3m", "origin_choice": 2, "cell": {"a": 8.52}, "sites": [["Mn", "8a", 0.125, 0.125, 0.125], ["V", "16d", 0.5, 0.5, 0.5], ["O", "32e", 0.2633, 0.2633, 0.2633]]}}, "values": {"volume_Å3_per_atom": 11.27, "density_g_per_cm3": 4.65, "formation_energy_eV_per_atom": -2.58, "band_gap_eV": 0.57, "least_direct_gap_eV": 0.79, "magnetic_order": "ferrimagnetic", "net_spin_moment_μB_per_formula_unit": 3.0, "largest_atomic_spin_moment_μB": 3.98}, "measured": ["Measured at an unlisted temperature: a = 8.520 Å (Comptes Rendus Hebdomadaires des Seances de l'Academie des Sciences 255, 2244, 1962; COD 9014940). The relaxed volume is 2.0% larger. In the measured cell, the relaxed fractional coordinates put every atom within 0.02 Å of its measured place."], "notes_on_the_results": {"notes": ["Relaxed MnV₂O₄: space group Fd-3m, 14 atoms in the primitive cell, 11.27 Å³ per atom, 4.65 g/cm³", "Neighbours: Mn has 4 O at 2.04 Å [MnO₄ tetrahedron]. V has 6 O at 2.04 Å [VO₆ octahedron, angles 84 to 96°]. O has 1 Mn at 2.04 Å and 3 V at 2.04 Å. The shortest V–V distance is 3.03 Å, Mn–V 3.56 Å and Mn–Mn 3.71 Å.", "Formation energy: −2.580 eV per atom, from antiferromagnetic δ-Mn (space group Im-3m, not its usual form), bcc V (space group Im-3m, antiferromagnetic in LAK, unlike the real metal) and O₂ molecules.", "Magnetism: undecided, since the states that were compared may fill their orbitals differently. The results here are for the one that ends lowest, which is ferrimagnetic, with a net moment of 3.00 μB per formula unit (μ₀M = 0.443 T). Spins are opposed in half of the V–V pairs at 3.03 Å and in 3/4 of the Mn–V pairs at 3.56 Å. The moments within atomic spheres, whose radii are about 0.4 of each atom's shortest bond and so grow with it, are Mn 3.98; V 1.56 and −1.48; O 0.06 and 0.03 μB.", "This is the lowest state found from 13 collinear starts. On the structure relaxed from parallel spins, rougher runs with fewer k-points give the states these energies in meV per Mn or V atom, by the share of pairs that are opposed: this order (half of V–V at 3.03 Å and 3/4 of Mn–V at 3.56 Å), −77; half of V–V at 3.03 Å and half of Mn–V at 3.56 Å, −66; Mn opposed to V (none of V–V at 3.03 Å and all of Mn–V at 3.56 Å), −28; parallel, 0. With each relaxed and with the full k-points, this state lies 80 meV per Mn or V atom below parallel spins. The list leaves out further states, from −27 up. In the list, the states at −28 and 0 are metals.", "This order drops a symmetry axis through the V ions, whose partly filled d level can then take a filling of its orbitals that parallel spins may have missed. So its difference from parallel spins may not be a coupling of the spins and isn't counted as one, and the order is in doubt.", "This order strains the crystal by up to 0.6% and shifts atoms by up to 0.02 Å, which is averaged out in the structure above. Before that averaging, Mn has 4 O (3 at 2.03 and 1 at 2.07 Å).", "Band gap (LAK): 0.57 eV, from the top of the valence bands at X in the majority spin to the bottom of the conduction bands at a point near k = (0.74, 0.51, 0.24) in the other. The least direct gap within one spin is 0.79 eV, at L. Here k is in the reciprocal axes of the conventional cell."], "on_the_method": {"caveats": ["This order drops a symmetry axis through the V ions, whose partly filled d level can then take a filling of its orbitals that parallel spins may have missed. So its difference from parallel spins may not be a coupling of the spins and isn't counted as one, and the order is in doubt."]}}, "run_times": {"this_calculation": ["VASP, LAK single point, 13 runs (14 atoms, spin-polarised): from 3.8 min (3×3×3 k-mesh, light settings) to 90 min (5×5×5 k-mesh, light settings) on 4 vCPUs, summing to 3.0 h.", "VASP, LAK single point, 9 runs (spin-polarised): from 4.8 min (14 atoms, 5×5×5 k-mesh) to 3.5 h (28 atoms, 150 k-points) on 16 vCPUs, summing to 7.5 h.", "The learned potential PET-OMat, finite-difference Hessian to precondition DFT's relaxation, 5 runs: from 10 s (14 atoms) to 14 s (28 atoms) on 4 vCPUs, summing to 61 s.", "VASP, LAK relaxation, 5 runs (spin-polarised): from 7.3 min (14 atoms, 5×5×5 k-mesh, 3 steps) to 3.8 h (28 atoms, 64 k-points, 7 steps) on 16 vCPUs, summing to 4.9 h.", "VASP, LAK relaxation, unfinished (28 atoms, 64 k-points, spin-polarised): 6.0 h on 16 vCPUs (AMD EPYC).", "VASP, LAK single point with band energies (14 atoms, 5×5×5 k-mesh, bands at 179 k-points, spin-polarised): 21 min on 16 vCPUs (Intel Xeon).", "Together these used 313 vCPU-hours."]}}